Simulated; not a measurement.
{"formula": "La2IrPd3Ge4", "space_group": "P-4m2", "property": "Bader charges", "method": {"name": "r²SCAN, with Bader's analysis of the density", "program": "our DFT code", "known_error": "In our tests on over 100 crystals, our DFT code's and VASP's mean charges of an element differed by 0.01 e in the median, and by about 0.3 e at most, in perchlorates, where our DFT code's match a calculation with all the electrons."}, "notes": ["Sites are numbered by element in the order of the structure's list, and are given only where an element's atoms differ by 0.05 e or more.", "A Bader charge is not an oxidation state: in a salt it's usually smaller, and in an alloy it also counts how the atoms share the space.", "Our own script averages the atoms' charges, and gives any maximum of the density on a bond between two like atoms of a non-metal or metalloid to those atoms.", "Electrons between the atoms, as in an electride, count as an atom's unless the density has a maximum there.", "The values leave out spin–orbit coupling."], "caution": "The crystal's structure or ground state is in some doubt; see the notes after the results.", "values": {"mean_charges_e": {"La": 1.62, "Ir": -0.99, "Pd": -0.75, "Ge": 0.0}, "charges_of_unlike_sites_e": {"Pd1": -0.52, "Pd2": -0.87, "Ge1": -0.04, "Ge2": -0.04, "Ge3": 0.05}, "mean_basin_volumes_Å3": {"La": 21.3, "Ir": 22.6, "Pd": 19.8, "Ge": 17.0}}, "structure": {"cell": {"a": 4.336, "c": 10.239}, "sites": [["La", "2g", 0, 0.5, 0.2541], ["Ir", "1a", 0, 0, 0], ["Pd", "1b", 0.5, 0.5, 0], ["Pd", "2g", 0, 0.5, 0.6287], ["Ge", "1c", 0.5, 0.5, 0.5], ["Ge", "1d", 0, 0, 0.5], ["Ge", "2g", 0, 0.5, 0.8743]], "relaxed_in": "r²SCAN", "starting_structure": "a calculated one from the Alexandria database"}, "ground_state": {"method": "r²SCAN", "program": "our DFT code", "energy_above_hull_meV_per_atom": 28, "magnetic_order": "none"}, "notes_on_the_results": {"notes": ["The remaining notes are on the crystal's structure and ground state.", "Another structure of this formula, one from the Materials Project in space group P4mm, lies 24 meV per atom below the crystal."]}, "run_times": {"this_property": ["Our DFT code, r²SCAN single point with Bader charges (10 atoms, 486 k-points): 66 s on 4 vCPUs (Intel Xeon)."]}}